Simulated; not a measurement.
{"formula": "RbMoBr3Cl3", "space_group": "Cm", "property": "magnetic ground state among collinear orders", "method": {"name": "r²SCAN+U+rVV10 (U = 2.7 eV on Mo)", "program": "dft", "known_error": "On oxides and halides with a U in our tests, it told rightly whether a magnet has a net moment or is an antiferromagnet in 158 of 184, missed measured ordered moments by 0.3 μB on average, and gave an order to 10 of 11 that really have none. Its competing phases and elements may have used any of our builds. Put on one zero, their energies agreed within 0.13 meV per atom in nine of ten, but about one magnetic run in fifty ended in another state."}, "notes": ["The moments are spins alone, and a site's is that within a sphere whose radius is about 0.4 of its atom's shortest bond. That holds only a third to three quarters of a 4d or 5d ion's spin.", "A label such as Br1 counts that element's sites, in the structure's order.", "With a U, an order of the d orbitals can distort a crystal far more than it really does."], "caution": "Some of these results are doubtful; see the notes after them.", "structure": {"cell": {"a": 11.352, "b": 7.501, "c": 8.204, "beta": 133.51}, "sites": [["Rb", "2a", 0, 0, 0], ["Mo", "2a", 0.4801, 0, 0.7017], ["Br", "2a", 0.4527, 0, 0.3803], ["Br", "4b", 0.2631, 0.2397, 0.5108], ["Cl", "2a", 0.4906, 0, 0.9937], ["Cl", "4b", 0.1833, 0.2772, 0.885]], "relaxed_in": "r²SCAN+U+rVV10 (U = 2.7 eV on Mo)", "starting_structure": "a calculated one, made by putting other elements into a structure from the Materials Project or the Crystallography Open Database and relaxing it with the learned potential PET-OMat"}, "values": {"magnetic_order": "ferromagnetic", "kind_of_order_is_decided_in_this_method": false, "net_moment_μB_per_formula_unit": 1.0, "magnetisation_T": 0.046, "site_moments_μB": {"Mo": 0.86, "Br1": -0.08, "Cl1": -0.04}, "list_of_orders": [{"order": "parallel spins", "energy_meV_per_magnetic_atom": 0}, {"order": "spins opposed in half of the Mo–Mo pairs at 6.80 Å and half at 7.03 Å", "energy_meV_per_magnetic_atom": 0.2}, {"order": "spins opposed in none of the Mo–Mo pairs at 6.80 Å and all at 7.03 Å", "energy_meV_per_magnetic_atom": 0.6}, {"order": "spins opposed in all of the Mo–Mo pairs at 6.80 Å and none at 7.03 Å", "energy_meV_per_magnetic_atom": 1.8}]}, "ground_state": {"method": "r²SCAN+U+rVV10", "program": "dft", "energy_above_hull_meV_per_atom": 127}, "notes_on_the_results": {"notes": ["By their coarse meshes of k-points, the list's energies can be several meV off.", "The crystal's relaxation moved far from the starting structure.", "The crystal's relaxation began in space group R3m with 8 atoms in the primitive cell, and didn't keep that symmetry.", "The magnetic order is undecided, since the lowest states are too close to rank with confidence. One of them has opposed spins and no net moment, and the values are for another.", "This is the lowest state found from nine collinear starts. The list's distances and energies, per Mo, are from rougher runs with fewer k-points, on the structure relaxed from parallel spins. With the full k-points, and relaxed only where that promised a gain, the best other state lies 0.4 meV per Mo higher. The gap depends on the order: in r²SCAN+U+rVV10 and on the same k-points, another state, with opposed spins and no net moment, has a gap that is 0.14 eV wider. In the rougher runs, an opposed order at +2.1 meV per Mo has a gap in r²SCAN+U+rVV10 that is 0.22 eV wider than parallel spins'. The list leaves out further states, from +2.1 up.", "The electrons with a U may settle in several states, and this is the lowest that a search found in this cell. The orbitals with a U have less symmetry than the starting structure, and the atoms were free to follow. A run that starts from free atoms' orbitals, with high parallel spins, ends instead in a metal. That lies 15 meV per atom above the lowest state that a search of the orbitals finds, with both on a starting guess that a learned potential had relaxed and DFT hadn't.", "The gap in r²SCAN+U+rVV10 may be too narrow, but a U on Mo or W can also open a gap in a crystal that is really a metal."]}}